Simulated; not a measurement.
{"formula": "CuGa3", "space_group": "P4/mmm", "property": "orbital make-up of the electronic states", "method": {"name": "r²SCAN, with Löwdin's projections of the states", "program": "our DFT code", "known_error": "In our tests on 61 crystals, our DFT code and VASP agreed within 0.05 eV on a centre and 1 point on a share nine times in ten, but another choice of orbitals often changes a share by 10 to 60% of itself, and typically moves a centre by 0.1 eV, or by 0.3 for an early metal's d and 0.7 for a metal's p."}, "notes": ["Our DFT code projects the states on free atoms' orbitals, made orthogonal by Löwdin's method, and our own script averages over energy, so counts and shares are approximate.", "A shell's centre is the mean energy of the middle 80% of its filled states, over all its element's atoms, and its marks are the means around their 10% and 90% points. Its count includes its share of the bonds, so a formally empty shell has one too.", "Energies are from the Fermi level, and states are counted down to −12 eV, or −17 for Ga 4s and Ga 4p. A shell may have gaps between its marks, so its centre is a mean and needn't be a level. Weight in a distant band can pull a mark far out, and the centre too.", "Densities of states are of both spins, and are converged to about 5%, except beside narrow peaks and in dips. Those at the Fermi level are averaged over about 0.1 eV, so beside a steep edge they take in its tail.", "The rest of the states lies in shells that aren't named, such as most elements' outer s, or in no orbital, as between the atoms. Most metals' empty p shells aren't projected on, so their neighbours' counts and shares take in part of that weight."], "values": {"filled_shells": {"Cu 3d": {"electrons_per_atom": 9.7, "centre_eV": -3.67, "lower_mark_eV": -4.9, "upper_mark_eV": -2.6}, "Ga 4s": {"electrons_per_atom": 1.2, "centre_eV": -5.76, "lower_mark_eV": -10.4, "upper_mark_eV": -1.1}, "Ga 4p": {"electrons_per_atom": 2.0, "centre_eV": -4.51, "lower_mark_eV": -9.5, "upper_mark_eV": -0.8}}, "states_at_the_fermi_level_per_eV_per_atom": 0.29, "mean_states_per_eV_per_atom_in_ranges_from_the_fermi_level": {"−1.5 to 0 eV": 0.34, "−0.3 to 0 eV": 0.31, "0 to 0.3 eV": 0.29, "0 to 1.5 eV": 0.31}, "shares_at_the_fermi_level_percent": {"Ga 4p": 61, "Ga 4s": 25, "Cu 3d": 7, "the rest": 7}, "states_at_the_fermi_level_per_eV_per_atom_of_its_element": {"Cu 3d": 0.082, "Ga 4s": 0.098, "Ga 4p": 0.24}}, "structure": {"cell": {"a": 2.818, "c": 7.784}, "sites": [["Cu", "1a", 0, 0, 0], ["Ga", "1b", 0, 0, 0.5], ["Ga", "2h", 0.5, 0.5, 0.2174]], "relaxed_in": "r²SCAN", "starting_structure": "a calculated one from the Alexandria database"}, "ground_state": {"method": "r²SCAN", "program": "our DFT code", "energy_above_hull_meV_per_atom": 140, "magnetic_order": "none"}, "notes_on_the_results": {"notes": ["Within 1.5 eV of the Fermi level the density of states, per eV and atom and averaged over about 0.1 eV, is highest (0.39) at the lower end of that range. Within 1.5 eV of the Fermi level it is lowest (0.27) at +0.05 eV.", "The remaining notes are on the crystal's structure and ground state.", "Another structure of this formula, one from Alexandria in space group Immm, lies 98 meV per atom below the crystal."]}, "run_times": {"this_property": ["Our DFT code, r²SCAN single point with density of states (4 atoms, 845 k-points, 4,761-point k-mesh for the density of states): 31 s on 4 vCPUs (Intel Xeon)."]}}